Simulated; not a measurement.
{"formula": "CaSeO4", "space_group": "Cmce", "property": "band gap under pressure", "method": {"name": "r²SCAN, from cells of slightly less and more volume with the shape and atoms relaxed, at 0 K", "program": "dft", "known_error": "In our tests of r²SCAN on nine mostly stiff crystals without moments, the gap's dE/d ln V was on average 1.0 eV from the measured one and its dE/dP 7 meV per GPa, though a soft crystal's error per GPa can be many times that."}, "notes": ["The remaining notes are on the crystal's structure and ground state.", "The gap in r²SCAN is typically 20 to 30% too narrow, by our tests."], "structure": {"cell": {"a": 7.204, "b": 14.414, "c": 6.376}, "sites": [["Ca", "8f", 0, 0.1247, 0.1204], ["Se", "8f", 0, 0.1233, 0.6165], ["O", "8f", 0, 0.0389, 0.7899], ["O", "8f", 0, 0.2184, 0.759], ["O", "16g", 0.1786, 0.1192, 0.4563]], "relaxed_in": "r²SCAN", "starting_structure": "a calculated one from the Materials Project"}, "values": {"gap_slope_with_pressure_meV_per_GPa": 36.4, "gap_slope_with_log_volume_eV": -2.47, "least_direct_gap_slope_with_log_volume_eV": -3.03, "hydrostatic_bulk_modulus_GPa": 67.7}, "ground_state": {"method": "r²SCAN", "program": "dft", "energy_above_hull_meV_per_atom": 0, "band_gap_eV": 4.56, "magnetic_order": "none"}, "notes_on_the_results": {"notes": ["With 2% less and more volume (steps of 0.02 in ln V), and the shape and atoms relaxed, the pressure changes by +1.44 and −1.27 GPa, which is a bulk modulus of 67.7 GPa. Each 1% of volume changes a by 0.33%, b by 0.40% and c by 0.27%.", "The r²SCAN gap changes by +51 meV when squeezed and by −48 meV when stretched, so dE/d ln V is −2.47 eV and dE/dP is 36.4 meV per GPa.", "The least direct gap changes by +62 meV when squeezed and by −60 meV when stretched, so its dE/d ln V is −3.03 eV and its dE/dP is 44.8 meV per GPa."]}, "run_times": {"this_property": ["r²SCAN relaxation in a fixed cell, 6 runs (24 atoms, 120 k-points): from 10 s (2 steps) to 23 s (5 steps) on 16 vCPUs (AMD EPYC), summing to 99 s.", "r²SCAN single point with band energies, 3 runs (24 atoms, 36 k-points): from 11 s (bands at 31 k-points) to 12 s (bands at 53 k-points) on 16 vCPUs (AMD EPYC), summing to 35 s.", "Together these used 36 vCPU-minutes."]}}